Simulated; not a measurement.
{"formula": "ZnAu2F8", "space_group": "C2/m", "property": "effective masses", "method": {"name": "r²SCAN+rVV10 without spin–orbit coupling or phonons, as the bare bands' conductivity masses, averaged over each edge's carriers at 300 K", "program": "The DFT code and BoltzTraP2 26.3.1"}, "notes": ["The layers lie in the ab plane.", "A carrier's mass is the harmonic mean over directions.", "The distance to the next band is the least at one k-point, among the states within 0.1 eV of the edge.", "Coordinates of k are in the reciprocal axes of the conventional cell.", "The remaining notes are on the crystal's structure and ground state.", "In our tests on compounds of Rh, Ir, Pd, Pt or Au with oxygen or a halogen, the gap in r²SCAN+rVV10 was typically 30 to 50% narrower than HSE06's, which may itself be too wide."], "caution": "Some of these results are doubtful; see the notes after them.", "values": {"electron_mass_mₑ": 1.3, "electron_masses_by_direction_mₑ": {"along b": 0.63, "along a": 1.3, "normal to the ab plane": 48}, "electron_mass_within_layers_mₑ": 0.85, "electron_density_of_states_mass_mₑ": 2.6, "effective_density_of_conduction_states_at_300_K_per_cm3": 1.1e+20, "conduction_bottom_at": "zone-boundary point k = (1, 0, −0.5)", "distance_to_the_next_conduction_band_eV": 0.07, "hole_mass_mₑ": 3.4, "hole_masses_by_direction_mₑ": {"at 3° from c": 1.3, "at 3° from the normal to the bc plane": 16, "along b": 18}, "hole_mass_within_layers_mₑ": 13, "hole_density_of_states_mass_mₑ": 9.4, "effective_density_of_valence_states_at_300_K_per_cm3": 7.2e+20, "valence_top_at": "near k = (0, 0.5, 0.5)", "distance_to_the_next_valence_band_eV": 0.01}, "structure": {"cell": {"a": 8.926, "b": 6.418, "c": 5.261, "beta": 101.42}, "sites": [["Zn", "2a", 0, 0, 0], ["Au", "4i", 0.3456, 0, 0.7424], ["F", "4i", 0.1254, 0, 0.7337], ["F", "4i", 0.4394, 0, 0.2512], ["F", "8j", 0.1495, 0.1972, 0.2386]], "relaxed_in": "r²SCAN+rVV10", "starting_structure": "a calculated one from the Alexandria database"}, "ground_state": {"method": "r²SCAN+rVV10", "program": "dft", "energy_above_hull_meV_per_atom": 19, "magnetic_order": "none"}, "notes_on_the_results": {"notes": ["The gap of these bands, 1.95 eV, is well under HSE06's with spin–orbit coupling, 3.52, so their edges may be other states than the real ones, or have other shapes.", "The remaining notes are on the crystal's structure and ground state.", "The crystal lies 19 meV per atom above another structure of this formula, a measured one (COD 1510406) in space group P2_1/c."], "on_the_method": {"known_error": "We have no test on bands as narrow as its holes', whose masses depend strongly on the functional, and whose real carriers often hop as small polarons."}}, "run_times": {"this_property": ["r²SCAN+rVV10 single point with band energies, 5 runs (11 atoms, 75 k-points): from 7 s (bands at 114 k-points) to 14 s (bands at 320 k-points) on 16 vCPUs (AMD EPYC), summing to 54 s.", "r²SCAN+rVV10 single point with band energies (11 atoms, 75 k-points, bands at 1 k-point): 6 s on 4 vCPUs (AMD EPYC).", "BoltzTraP2, band interpolation and Boltzmann transport (11 atoms, 6 bands, 639 irreducible k-points): 9 s on 4 vCPUs (Intel Xeon).", "Together these used 15 vCPU-minutes."]}}